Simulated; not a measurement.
{"series": "ZrO2 with 2 Nd on cation sites and 1 anion vacancy, in a cell of 32 formula units, as a (111) film", "what_changes": "the strain", "about": "These values are gathered from the members' own records, and the series may have further members that aren't given here. A pair of members is compared in the methods that have both. The methods disagree on it if two put it in opposite orders, each by more than any stated margin, and it's otherwise too close to tell if one is within that margin. Signs are counted likewise. A percentage is null where the mean size is within the margin. Agreement between methods doesn't show that they're right.", "quantities": [{"quantity": "the monoclinic (P2₁/c) phase's energy over that of the polar phase in the film's named orientation, in meV per formula unit"}, {"quantity": "the tetragonal (P4₂/nmc) phase's energy over that of the polar phase in the film's named orientation, in meV per formula unit"}, {"quantity": "the best-oriented polar phase's energy over that of the polar phase in the film's named orientation, in meV per formula unit"}, {"quantity": "the polar phase's gap, in eV", "methods_and_checks": ["DFT, from structures that the learned potential PET-MAD proposed. Each semilocal functional has its own relaxations, and any other method is a single point on those of r²SCAN+rVV10. A film is a bulk cell, strained from its own composition's stress-free polar phase. The gap counts a defect's level. The nearest checks against measurements follow. The HSE06 gap, against a film of Hf0.5Zr0.5O2: 6% too high on 1 value (mark 10%). This met our marks."], "agreement": {"margin": 0.03, "all methods": {"on_each_pair's_order": {"agree": 3, "disagree": 0}}, "r²SCAN against r²SCAN+rVV10": {"on_each_pair's_order": {"agree": 3, "disagree": 0}, "mean_difference": 0.05, "mean_absolute_difference_as_percent_of_the_mean_size": 1.3}, "PBEsol against r²SCAN+rVV10": {"on_each_pair's_order": {"agree": 3, "disagree": 0}, "mean_difference": -0.427, "mean_absolute_difference_as_percent_of_the_mean_size": 11.0}, "LDA against r²SCAN+rVV10": {"on_each_pair's_order": {"agree": 3, "disagree": 0}, "mean_difference": -0.41, "mean_absolute_difference_as_percent_of_the_mean_size": 10.6}, "HSE06 against r²SCAN+rVV10": {"on_each_pair's_order": {"agree": 3, "disagree": 0}, "mean_difference": 1.08, "mean_absolute_difference_as_percent_of_the_mean_size": 28.0}}}, {"quantity": "the barrier to uniform reversal by the tetragonal structure, in meV per formula unit"}, {"quantity": "the barrier to uniform reversal across the cation planes, in meV per formula unit"}, {"quantity": "the barrier on the lowest free path found, in meV per formula unit"}, {"quantity": "the polarisation that reverses by the tetragonal structure, in μC/cm²", "methods_and_checks": ["DFT, from structures that the learned potential PET-MAD proposed. Each semilocal functional has its own relaxations, and any other method is a single point on those of r²SCAN+rVV10. A film is a bulk cell, strained from its own composition's stress-free polar phase. The nearest checks against measurements follow, for r²SCAN+rVV10. The polarisation by the tetragonal route, against spontaneous ones inferred from Y-doped HfO2 films: 12% off on 3 values (mark 20%). This met our marks. That polarisation, against √3 times the remanent one of (111) HfO2 films with Ce, Y or Zr: 2.1 times as large on 5 values (mark 20%); the changes are 46% off; 2 of 2 go the right way. This missed our marks. A remanent value counts only the part of a film that is polar and switches."], "agreement": {"margin": 0.3, "all methods": {"on_each_pair's_order": {"agree": 2, "disagree": 0, "too_close_to_tell": 1}}, "PBEsol against r²SCAN+rVV10": {"on_each_pair's_order": {"agree": 2, "disagree": 0, "too_close_to_tell": 1}, "mean_difference": 0.633, "mean_absolute_difference_as_percent_of_the_mean_size": 1.4}, "r²SCAN against r²SCAN+rVV10": {"on_each_pair's_order": {"agree": 1, "disagree": 0}, "mean_difference": -2.5, "mean_absolute_difference_as_percent_of_the_mean_size": 5.7}, "LDA against r²SCAN+rVV10": {"on_each_pair's_order": {"agree": 1, "disagree": 0}, "mean_difference": 2.35, "mean_absolute_difference_as_percent_of_the_mean_size": 5.3}}}, {"quantity": "the polarisation that reverses across the cation planes, in μC/cm²", "methods_and_checks": ["DFT, from structures that the learned potential PET-MAD proposed. Each semilocal functional has its own relaxations, and any other method is a single point on those of r²SCAN+rVV10. A film is a bulk cell, strained from its own composition's stress-free polar phase. The nearest checks against measurements follow, for r²SCAN+rVV10. The polarisation by the tetragonal route, against spontaneous ones inferred from Y-doped HfO2 films: 12% off on 3 values (mark 20%). This met our marks. That polarisation, against √3 times the remanent one of (111) HfO2 films with Ce, Y or Zr: 2.1 times as large on 5 values (mark 20%); the changes are 46% off; 2 of 2 go the right way. This missed our marks. A remanent value counts only the part of a film that is polar and switches."], "agreement": {"margin": 0.3, "all methods": {"on_each_pair's_order": {"agree": 2, "disagree": 1}}, "r²SCAN against r²SCAN+rVV10": {"on_each_pair's_order": {"agree": 3, "disagree": 0}, "mean_difference": 1.93, "mean_absolute_difference_as_percent_of_the_mean_size": 2.9}, "PBEsol against r²SCAN+rVV10": {"on_each_pair's_order": {"agree": 3, "disagree": 0}, "mean_difference": 0.567}, "LDA against r²SCAN+rVV10": {"on_each_pair's_order": {"agree": 2, "disagree": 1}, "mean_difference": 1.7, "mean_absolute_difference_as_percent_of_the_mean_size": 2.5}}}]}